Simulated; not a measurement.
{"material": "Fm-3m NiSi₂(111) on I4₁/amd YSi₂(103)", "family": "joints between two conductors", "design": {"substrate": "YSi2", "film": "NiSi2", "fit": 1}, "method": "One abrupt interface between two stoichiometric slabs in vacuum, at 0 K, with the film strained to the substrate. Indices are on the axes of each space group's standard setting. Each crystal was relaxed beforehand in r²SCAN+rVV10 in VASP. The learned potential PET-MAD ranked its faces and endings, and with D3 chose the arrangement, and but for magnetic metals and some other magnets set the film's thinning and inner displacements and each slab's far face, which DFT holds as they are. r²SCAN+rVV10 in our DFT code (PAW, 480 eV, dipole correction) relaxed up to 6 Å on each side of the interface, and the same atoms of each slab alone, for up to three pairs of endings. The values are those of the pair with the highest work of separation less the cost of its two cuts, which is the potential's less what the bare slabs gain in DFT.", "check_against_measurements": {"summary": "The works were compared with published values for 30 pairs. The 6 pairs of solid elements, whose values rest on estimated surface energies, were 0.27 J/m² off (root mean square), but the 24 of a metal on a carbide, nitride or boride, mostly measured as liquid drops and then raised by 28% (the median by which the solid metals' calculated surface energies exceed their liquids' measured surface tensions), were 1.3 J/m² too high on average, and their differences hardly beat predicting none (1.15 against 1.26 J/m²). The work functions of 41 faces, nearly all of elements, were 0.31 eV off, and 0.11 eV too low on average. Works between other compounds, and the distance, are unchecked. About a fifth of the library was added after this comparison: most of its magnets, ordered alloys and semimetals, every crystal of over 24 atoms, and those with Pr, Nd or a noble gas.", "properties": {"work of separation": {"bar": "missed, with an error in a change of 1.18 J/m², against a bar of 0.45 and 1.44 for predicting no change", "least_change_taken_as_resolved": "1.45 J/m²"}, "contact potential": {"bar": "missed, with an error in a change of 0.41 eV, against a bar of 0.30 and 0.82 for predicting no change", "least_change_taken_as_resolved": "0.45 eV"}}}, "warnings": ["Nothing tests how far the two crystals would react in time, or whether this interface could be grown. Other faces, endings or oxygen contents can give very different values."], "substrate": {"formula": "YSi2", "space_group": "I4_1/amd", "lattice_lengths_A": [3.953, 3.953, 14.593], "face": "(103)", "cells_in_the_ending": 1, "outer_planes_before_relaxing": "Si, YSi at 0.8 Å, YSi at 1.6 Å, Si at 2.3 Å", "on_the_relaxed_bare_face": "each element's outermost atom lies at a depth of 0.0 Å for Si and 0.8 Å for Y", "bare_work_function_eV": 4.32}, "film": {"formula": "NiSi2", "space_group": "Fm-3m", "lattice_lengths_A": [5.375, 5.375, 5.375], "face": "(111)", "cells_in_the_ending": 1, "outer_planes_before_relaxing": "Si, Ni at 0.8 Å, Si at 1.6 Å", "on_the_relaxed_bare_face": "each element's outermost atom lies at a depth of 0.0 Å for Si and 0.7 Å for Ni", "note": "The lattice lengths are the unstrained crystal's, and the bare levels the strained film's.", "bare_work_function_eV": 4.66}, "fit": "3 cells of NiSi₂(111) on 1 of YSi₂(103), with [10-1] along [010], in 37.2 Å² and 60 atoms; the film is strained by +4.0% and −4.8% in the plane and +0.6% along its normal", "values": {"work_of_separation_J_per_m2": 2.04, "shortest_distance_across_A": 2.3, "contact_potential_eV": 0.34}, "standard_errors": {}, "definitions": {"work_of_separation_J_per_m2": "The energy to part the interface into two relaxed slabs, with the film still strained.", "shortest_distance_across_A": "The shortest distance between an atom of the substrate and one of the film.", "contact_potential_eV": "The film's work function less the substrate's, on the bare faces that join."}, "search": ["the learned potential PET-MAD, with D3's dispersion, relaxed 32 placings, and has a work of separation of 2.28 J/m² for this one", "YSi₂ ends, before relaxing and in one cell of its face, in Si, YSi at 0.8 Å, YSi at 1.6 Å, Si at 2.3 Å", "NiSi₂ ends, before relaxing and in one cell of its face, in Si, Ni at 0.8 Å, Si at 1.6 Å"], "other_endings": [], "bonding": "shortest distance across 2.30 Å (Ni–Si, the film's atom first); contacts within 1.17 times their covalent radii and 0.7 Å of both atoms' shortest: Ni–Si 2.7 per nm² at 2.30 Å, Si–Si 5.4 per nm² at 2.37–2.43 Å, Si–Y 8.1 per nm² at 3.06–3.09 Å, Ni–Y 2.7 per nm² at 3.10 Å", "structure": {"cell_A": [[3.953, 0.0, 0.0], [-1.976, 9.402, 0.0], [0.0, 0.0, 38.4]], "symbols": "Si Si Y Y Si Si Si Si Y Y Si Si Si Si Y Y Si Si Si Si Y Y Si Si Si Ni Si Si Ni Si Si Ni Si Si Ni Si Si Ni Si Si Ni Si Si Ni Si Si Ni Si Si Ni Si Si Ni Si Si Ni Si Si Ni Si", "substrate_atoms": 24, "positions_from_the_learned_potential_A": [[-0.01, 4.58, 7.32], [-0.0, 8.68, 7.89], [1.97, 2.51, 8.17], [1.97, 6.44, 8.78], [0.0, 0.24, 8.72], [-0.0, 4.23, 9.58], [-0.01, 1.96, 10.35], [-0.0, 5.99, 11.12], [-0.0, 9.13, 11.1], [1.97, 3.79, 11.89], [1.97, 6.95, 11.86], [0.0, 1.56, 12.62], [1.98, 8.75, 13.36], [-0.0, 3.36, 14.12], [-0.0, 6.5, 14.14], [1.98, 1.12, 14.85], [1.98, 4.33, 14.91], [1.97, 8.23, 15.64], [1.98, 6.0, 16.55], [0.0, 0.57, 17.18], [-0.0, 3.73, 17.11], [-0.0, 7.77, 17.93], [1.98, 1.59, 18.03], [1.97, 5.08, 18.83], [1.98, 2.71, 31.08], [1.98, 4.84, 30.31], [-0.0, 3.85, 29.57], [1.98, 4.82, 28.02], [0.0, 3.82, 27.21], [1.98, 2.82, 26.44], [0.0, 3.82, 24.91], [1.98, 2.81, 24.15], [1.98, 4.95, 23.37], [1.97, 2.81, 21.81], [1.98, 4.96, 21.12], [-0.0, 3.92, 20.13], [1.98, 8.98, 31.08], [-0.0, 1.71, 30.31], [1.97, 0.71, 29.57], [0.0, 1.69, 28.02], [1.98, 0.68, 27.21], [1.98, 9.09, 26.44], [1.98, 0.67, 24.9], [1.98, 9.08, 24.11], [-0.0, 1.82, 23.36], [1.97, 9.09, 21.76], [-0.0, 1.84, 21.11], [1.97, 0.84, 20.25], [-0.0, 5.85, 31.08], [-0.0, 7.98, 30.31], [1.97, 6.98, 29.57], [0.0, 7.95, 28.02], [1.98, 6.95, 27.21], [0.0, 5.96, 26.44], [1.98, 6.95, 24.9], [-0.0, 5.96, 24.13], [-0.0, 8.08, 23.3], [-0.0, 5.95, 21.79], [-0.0, 8.08, 20.97], [1.97, 7.12, 20.16]], "relaxed_positions_A": [[-0.01, 4.58, 7.32], [-0.0, 8.68, 7.89], [1.97, 2.51, 8.17], [1.97, 6.44, 8.78], [0.0, 0.24, 8.72], [-0.0, 4.23, 9.58], [-0.01, 1.96, 10.35], [-0.0, 5.99, 11.12], [-0.0, 9.13, 11.1], [1.97, 3.79, 11.89], [1.97, 6.95, 11.86], [0.0, 1.56, 12.62], [1.98, 8.75, 13.36], [-0.0, 3.35, 14.14], [0.01, 6.52, 14.15], [1.97, 1.11, 14.84], [1.97, 4.34, 14.97], [1.99, 8.24, 15.65], [1.97, 6.05, 16.59], [-0.01, 0.59, 17.19], [-0.02, 3.76, 17.11], [-0.0, 7.78, 17.96], [1.96, 1.6, 18.08], [1.95, 5.11, 18.86], [1.95, 2.54, 31.16], [1.95, 4.67, 30.39], [-0.02, 3.67, 29.65], [1.96, 4.65, 28.1], [-0.02, 3.64, 27.29], [1.96, 2.65, 26.52], [-0.01, 3.72, 24.98], [1.96, 2.73, 24.22], [1.96, 4.87, 23.4], [1.97, 2.78, 21.86], [1.97, 4.94, 21.15], [-0.01, 3.88, 20.17], [1.95, 8.81, 31.16], [-0.02, 1.53, 30.39], [1.95, 0.54, 29.65], [-0.02, 1.51, 28.1], [1.96, 0.51, 27.29], [1.96, 8.92, 26.52], [1.96, 0.57, 24.96], [1.96, 8.99, 24.19], [-0.02, 1.75, 23.42], [1.97, 9.07, 21.82], [-0.01, 1.82, 21.17], [1.97, 0.82, 20.32], [-0.02, 5.67, 31.16], [-0.02, 7.8, 30.39], [1.95, 6.81, 29.65], [-0.02, 7.78, 28.1], [1.96, 6.78, 27.29], [-0.02, 5.78, 26.52], [1.96, 6.85, 24.97], [-0.02, 5.87, 24.19], [-0.02, 8.01, 23.35], [-0.01, 5.91, 21.83], [-0.01, 8.06, 21.04], [1.97, 7.11, 20.23]], "largest_force_eV_per_A": 0.028}, "run_times": ["structure search with the learned potential PET-MAD and D3 (60 atoms): 124 s on 16 vCPUs (AMD EPYC).", "r²SCAN+rVV10 relaxation of a slab in our DFT code, 3 runs (24 to 60 atoms): 54 to 107 s each on 16 vCPUs (Intel Xeon).", "r²SCAN+rVV10 single point of a slab in our DFT code, 3 runs (24 to 60 atoms): 23 to 96 s each on 16 vCPUs (Intel Xeon)."]}